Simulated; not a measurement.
{"formula": "MnCu8Zn6", "space_group": "R-3", "property": "relaxed structure and formation energy", "method": {"name": "r²SCAN", "program": "dft", "known_error": "On magnetic metals in our tests, it missed measured formation enthalpies by 0.08 eV per atom and volumes by 2% on average. Its competing phases and elements may have used any of our builds. Put on one zero, their energies agreed within 0.13 meV per atom in nine of ten, but about one magnetic run in fifty ended in another state."}, "notes": ["A learned potential took the relaxation's first steps, and DFT finished it. No distortion of lower symmetry was looked for, except any that an order of spins or orbitals brings, so the crystal may be unstable against one.", "The hull is built from a list of measured and predicted phases of these elements, in the same method. Most of those were relaxed by a learned potential and then loosely by DFT, which in a few left the potential's cell as it was.", "In our tests the cohesive energies of 22 transition metals missed by 0.4 eV per atom on average, and a compound carries its elements' errors in proportion.", "The states at the Fermi level are averaged over about 0.1 eV.", "A label such as Cu1 counts that element's sites, in the structure's order.", "The formation energy is relative to antiferromagnetic δ-Mn (lower in r²SCAN than its usual form), fcc Cu and hcp Zn.", "Our list of phases has no other structure of this formula, so none was compared.", "r²SCAN can give a metal moments that are too large, or that the real one lacks, and can choose the wrong order."], "caution": "Some of these results are doubtful; see the notes after them.", "structure": {"cell": {"a": 6.438, "c": 15.952}, "sites": [["Mn", "3a", 0, 0, 0], ["Cu", "6c", 0, 0, 0.4199], ["Cu", "18f", 0.0509, 0.2566, 0.1319], ["Zn", "18f", 0.0063, 0.7673, 0.7151]], "relaxed_in": "r²SCAN", "before_relaxation": {"source": "a calculated one from the Alexandria database", "space_group": "R-3", "cell": {"a": 6.524, "c": 16.162}, "sites": [["Mn", "3a", 0, 0, 0], ["Cu", "6c", 0, 0, 0.4201], ["Cu", "18f", 0.0521, 0.2547, 0.1321], ["Zn", "18f", 0.0096, 0.767, 0.7145]]}}, "values": {"formation_energy_eV_per_atom": -0.024, "energy_above_hull_meV_per_atom": 80, "cohesive_energy_eV_per_atom": 2.9, "band_gap_eV": 0.0, "states_at_fermi_level_per_eV_per_atom": 0.29, "unenhanced_sommerfeld_coefficient_mJ_per_K2_per_mol_of_atoms": 0.69, "density_g_per_cm3": 8.31, "volume_Å3_per_atom": 12.73, "magnetic_order": "ferromagnetic", "kind_of_order_is_decided_in_this_method": false, "net_moment_μB_per_formula_unit": 4.31, "dimensions_of_bonding": 3, "is_polar": false, "nearest_neighbours_Å": {"Cu–Cu": 2.45, "Cu–Zn": 2.46, "Mn–Cu": 2.59}, "neighbours": {"Mn": "6 Cu at 2.59 Å and 6 Zn at 2.61 Å [icosahedron]", "Cu1": "4 Cu (3 at 2.45 and 1 at 2.56 Å) and 6 Zn (3 at 2.62 and 3 at 2.64 Å)", "Cu2": "7 Cu at 2.45 to 2.97 Å, 5 Zn (3 at 2.46 to 2.60 and 2 at 2.97 to 3.04 Å) and 1 Mn at 2.59 Å", "Zn": "7 Cu (5 at 2.46 to 2.64 and 2 at 2.97 to 3.04 Å), 5 Zn (1 at 2.48, 2 at 2.63 and 2 at 2.93 Å) and 1 Mn at 2.61 Å"}, "lowest_mixture_of_other_formulas": [{"formula": "Cu5Zn8", "space_group": "I-43m", "share_of_atoms": 0.479, "formation_energy_eV_per_atom": -0.126, "structure_is_from": "the Materials Project"}, {"formula": "Cu3Zn", "space_group": "Pm-3m", "share_of_atoms": 0.421, "formation_energy_eV_per_atom": -0.076, "structure_is_by_analogy": true}, {"formula": "Mn2Cu", "space_group": "I4/mmm", "share_of_atoms": 0.1, "formation_energy_eV_per_atom": -0.118, "structure_is_from": "our own calculations"}], "energy_above_that_mixture_meV_per_atom": 80}, "notes_on_the_results": {"notes": ["The magnetic order is undecided, since the lowest states are too close to rank with confidence."]}, "run_times": {"relaxation_and_ground_state": ["The learned potential PET-OMat, first guess at the structure, which DFT may not use (15 atoms): 13 s on 4 vCPUs (Intel Xeon).", "r²SCAN single point (15 atoms, 4×4×4 k-mesh, spin-polarised): 33 s on 4 vCPUs (Intel Xeon).", "r²SCAN single point, 9 runs (spin-polarised): from 16 s (15 atoms, 6×6×6 k-mesh, light settings) to 7.0 min (60 atoms, 128 k-points, light settings) on 16 vCPUs, summing to 17 min.", "r²SCAN relaxation (15 atoms, 6×6×6 k-mesh, spin-polarised, 6 steps): 37 s on 16 vCPUs (Intel Xeon).", "r²SCAN single point with band energies (15 atoms, 8×8×8 k-mesh, bands at 172 k-points, spin-polarised): 68 s on 16 vCPUs (Intel Xeon).", "Together these used 5.1 vCPU-hours."]}}